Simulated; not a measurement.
{"formula": "Ca2Ir5B4", "space_group": "Fmmm", "property": "surface energy and work function", "of": {"face": "(0 1 0)", "termination": "half a plane of Ca2Ir, with 2 B at 1.56 Å beneath it as cut"}, "method": {"name": "r²SCAN on a slab", "program": "dft", "known_error": "In our r²SCAN tests, work functions were 0.2 eV too low on average and up to 0.7 (37 faces of 16 crystals), and five elements' mean surface energies within 21% of measurement; compounds' are untested."}, "notes": ["The surface stress is rough: in our test on one face of a metal, it went from 0.8 to 1.9 N/m with the mesh and the thickness.", "The cut leaves half of one plane on each side, and a face that ends in a whole plane can have very different values.", "The cut breaks 25.8 Ca–Ir (3.07 to 3.23 Å), 19.4 Ca–B (3.00 to 3.16 Å), 6.5 Ir–B (2.15 Å) and 6.5 Ir–Ir (2.81 Å) bonds per nm², for the two new faces together.", "The slab is bare and stoichiometric. A learned potential (PET-OMat) chose its cut and starting positions, from which r²SCAN relaxed it. A reconstruction may have been missed, and no other thickness was tried.", "The values leave out spin–orbit coupling."], "values": {"surface_energy_J_per_m2": 1.77, "work_function_eV": 3.39, "tensile_surface_stress_averaged_over_directions_N_per_m": 0.4, "outer_atoms_move_out_from_slab_middle_A": {"Ca": -0.11, "Ir": -0.05}}, "structure": {"cell": {"a": 5.499, "b": 9.816, "c": 11.273}, "sites": [["Ca", "8i", 0, 0, 0.3597], ["Ir", "4a", 0, 0, 0], ["Ir", "8e", 0.25, 0.25, 0], ["Ir", "8f", 0.25, 0.25, 0.25], ["B", "16m", 0, 0.1586, 0.1319]], "relaxed_in": "r²SCAN", "starting_structure": "a calculated one, made by putting other elements into a structure from the Materials Project or the Crystallography Open Database and relaxing it with the learned potential PET-OMat", "slab": {"atoms": 66, "thickness_A": 14.7, "surface_cell": {"a": 5.5, "b": 11.27, "gamma": 90.0}}}, "ground_state": {"method": "r²SCAN", "program": "dft", "energy_above_hull_meV_per_atom": 10, "magnetic_order": "none"}, "notes_on_the_results": {"notes": ["Another cut of this face gives 1.85 J/m², as the mean of its two sides."]}, "run_times": {"this_property": ["The learned potential PET-OMat, first guess at the structure, which DFT may not use (11 atoms): 17 s on 4 vCPUs (Intel Xeon).", "The learned potential PET-OMat, screening and relaxations of candidate slabs, 3 runs (at most 112 atoms): from 74 s (1 face) to 7.4 min (13 faces) on 16 vCPUs (AMD EPYC), summing to 10 min.", "r²SCAN relaxation in a fixed cell, 6 runs (cell with vacuum): from 23 s (22 atoms, 49 k-points, 4 steps) to 2.0 min (33 atoms, 42 k-points, 8 steps) on 16 vCPUs, summing to 6.7 min.", "r²SCAN single point, 12 runs: from 13 s (11 atoms, 1,400 k-points) to 3.1 min (33 atoms, 90 k-points, cell with vacuum) on 16 vCPUs, summing to 12 min.", "Together these used 7.7 vCPU-hours.", "These runs were for 6 cuts of its faces together."]}}